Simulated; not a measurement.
{"formula": "Zr3VZn8", "space_group": "R3m", "property": "orbital make-up of the electronic states", "method": {"name": "r²SCAN, with Löwdin's projections of the states", "program": "our DFT code", "known_error": "In our tests on 61 crystals, our DFT code and VASP agreed within 0.05 eV on a centre and 1 point on a share nine times in ten, but another choice of orbitals often changes a share by 10 to 60% of itself, and typically moves a centre by 0.1 eV, or by 0.3 for an early metal's d and 0.7 for a metal's p."}, "notes": ["Our DFT code projects the states on free atoms' orbitals, made orthogonal by Löwdin's method, and our own script averages over energy, so counts and shares are approximate.", "A shell's centre is the mean energy of the middle 80% of its filled states, over all its element's atoms, and its marks are the means around their 10% and 90% points. Its count includes its share of the bonds, so a formally empty shell has one too.", "In our tests against measurement (in arXiv:1505.05245 and arXiv:2007.11150), r²SCAN put the d states of Zn and Cd 1.6 to 3.2 eV too high.", "Energies are from the Fermi level, and states are counted down to −17 eV. A shell may have gaps between its marks, so its centre is a mean and needn't be a level. Weight in a distant band can pull a mark far out, and the centre too.", "Densities of states are of both spins, and are converged to about 5%, except beside narrow peaks and in dips. Those at the Fermi level are averaged over about 0.1 eV, so beside a steep edge they take in its tail.", "The rest of the states lies in shells that aren't named, such as most elements' outer s, or in no orbital, as between the atoms. Most metals' empty p shells aren't projected on, so their neighbours' counts and shares take in part of that weight.", "The remaining notes are on the crystal's structure and ground state.", "r²SCAN can give a metal moments that are too large, or that the real one lacks, and can choose the wrong order."], "structure": {"cell": {"a": 5.123, "c": 25.245}, "sites": [["Zr", "3a", 0, 0, 0], ["Zr", "3a", 0, 0, 0.1274], ["Zr", "3a", 0, 0, 0.5059], ["V", "3a", 0, 0, 0.6286], ["Zn", "3a", 0, 0, 0.3152], ["Zn", "3a", 0, 0, 0.8151], ["Zn", "9b", 0.1671, 0.8329, 0.3978], ["Zn", "9b", 0.1669, 0.8331, 0.8988]], "relaxed_in": "r²SCAN", "starting_structure": "a calculated one, made by putting other elements into a structure from the Materials Project or the Crystallography Open Database and relaxing it with the learned potential PET-OMat"}, "values": {"filled_shells": {"Zr 4d": {"electrons_per_atom": 3.6, "centre_eV": -1.76, "lower_mark_eV": -5.6, "upper_mark_eV": -0.4}, "V 3d": {"electrons_per_atom": 4.0, "centre_eV": -1.54, "lower_mark_eV": -3.2, "upper_mark_eV": -0.6}, "Zn 3d": {"electrons_per_atom": 9.9, "centre_eV": -7.52, "lower_mark_eV": -8.1, "upper_mark_eV": -7.0}}, "states_at_the_fermi_level_per_eV_per_atom": 0.35, "mean_states_per_eV_per_atom_in_ranges_from_the_fermi_level": {"−1.5 to 0 eV": 0.61, "−0.3 to 0 eV": 0.41, "0 to 0.3 eV": 0.48, "0 to 1.5 eV": 0.51}, "shares_at_the_fermi_level_percent": {"Zr 4d": 53, "V 3d": 12, "Zn 3d": 2, "the rest": 33}, "states_at_the_fermi_level_per_eV_per_atom_of_its_element": {"Zr 4d": 0.74, "V 3d": 0.49, "Zn 3d": 0.01}}, "ground_state": {"method": "r²SCAN", "program": "our DFT code", "energy_above_hull_meV_per_atom": 3, "magnetic_order": "ferrimagnetic"}, "notes_on_the_results": {"notes": ["Within 1.5 eV of the Fermi level the density of states, per eV and atom and averaged over about 0.1 eV, is highest (0.86) at the lower end of that range. Within 1.5 eV of the Fermi level it is lowest (0.35) at the Fermi level."]}, "run_times": {"this_property": ["Our DFT code, r²SCAN single point with density of states (12 atoms, 8×8×8 k-mesh, 15×15×15 k-mesh for the density of states, spin-polarised): 2.2 min on 16 vCPUs (AMD EPYC)."]}}